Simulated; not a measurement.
{"formula": "MnAm6Ge2S14", "space_group": "P3", "property": "magnetic ground state among collinear orders", "method": {"name": "r²SCAN", "program": "dft", "known_error": "On compounds of Ce, Yb and the actinides in our tests, it told rightly whether a magnet has a net moment or is an antiferromagnet in 29 of 41, and gave moments to 30 of 43 that have no magnetic order."}, "notes": ["The moments are spins alone, and a site's is that within a sphere whose radius is about 0.4 of its atom's shortest bond.", "A label such as Am1 counts that element's sites, in the structure's order.", "The values with spin–orbit coupling rest on a further run, with no atom moved and the spins started along c. All the others leave it out.", "The polarisation is averaged over about 0.1 eV.", "Nearly all the compounds of Am from which the hull is built are copies of like elements' compounds, so a missing competing phase is likelier than usual.", "A partly filled 5f shell has several states in r²SCAN, and a calculation can end in one that is up to 0.1 eV per atom above the lowest, with another gap and another ranking of the magnetic orders. In our tests against measurement, r²SCAN bound trivalent americium too weakly, by about 0.8 eV for each Am atom, and tetravalent by 0.4. So it can make americium divalent where it really isn't.", "The moments on americium are the spins alone, without the orbital moment. In trivalent americium, the usual kind, the orbital moment cancels the spin, so americium may really have no moment.", "Without a U, r²SCAN can turn an insulating sulfide or selenide with moments into a metal, as r²SCAN did GaV₄S₈ in our tests, though most such metals had no gap in HSE06 either.", "r²SCAN can give a metal moments that are too large, or that the real one lacks, and can choose the wrong order."], "caution": "Some of these results are doubtful; see the notes after them.", "values": {"magnetic_order": "ferromagnetic", "kind_of_order_is_decided_in_this_method": true, "net_moment_μB_per_formula_unit": 41.0, "magnetisation_T": 0.93, "site_moments_μB": {"Mn": 3.65, "Am1": 5.99, "Am2": 5.99, "S1": -0.04, "S2": -0.03, "S3": -0.14, "S4": -0.05, "S5": -0.13, "S6": -0.05}, "spin_polarisation_at_fermi_level_percent": 100, "whole_band_gap_of_the_insulating_spin_eV": 2.21, "with_spin_orbit": {"sizes_of_spin_moments_μB": {"Mn": 3.72, "Am": 5.77}, "net_spin_moment_μB_per_formula_unit": 40.05}, "without_it_on_the_same_k_points": {"sizes_of_spin_moments_μB": {"Mn": 3.65, "Am": 5.99}, "net_spin_moment_μB_per_formula_unit": 41.0}, "list_of_orders": [{"order": "parallel spins", "energy_meV_per_magnetic_atom": 0}, {"order": "spins opposed in none of the Am1–Mn pairs at 3.41 Å, none of the Am2–Mn pairs at 3.58 Å, none of the Am1–Am2 pairs at 4.32 Å, 2/3 of the Am1–Am1 pairs at 4.66 Å, none of the Am2–Mn pairs at 5.24 Å, none of the Am2–Am2 pairs at 5.45 Å and none of the Am1–Am1 pairs at 5.53 Å", "energy_meV_per_magnetic_atom": 10.7}, {"order": "spins opposed in none of the Am1–Mn pairs at 3.41 Å, 1/3 of the Am2–Mn pairs at 3.58 Å, 1/3 of the Am1–Am2 pairs at 4.32 Å, none of the Am1–Am1 pairs at 4.66 Å, 1/3 of the Am2–Mn pairs at 5.24 Å, 2/3 of the Am2–Am2 pairs at 5.45 Å and none of the Am1–Am1 pairs at 5.53 Å", "energy_meV_per_magnetic_atom": 21}, {"order": "Am opposed to Mn (spins opposed in all of the Am1–Mn pairs at 3.41 Å, all of the Am2–Mn pairs at 3.58 Å, none of the Am1–Am2 pairs at 4.32 Å, none of the Am1–Am1 pairs at 4.66 Å, all of the Am2–Mn pairs at 5.24 Å, none of the Am2–Am2 pairs at 5.45 Å and none of the Am1–Am1 pairs at 5.53 Å)", "energy_meV_per_magnetic_atom": 46}]}, "structure": {"cell": {"a": 10.028, "c": 5.904}, "sites": [["Mn", "1a", 0, 0, -0.0031], ["Am", "3d", 0.1292, 0.3626, 0.7944], ["Am", "3d", 0.3583, 0.2235, 0.2864], ["Ge", "1b", "1/3", "2/3", 0.3682], ["Ge", "1c", "2/3", "1/3", 0.868], ["S", "1b", "1/3", "2/3", 0.9977], ["S", "1c", "2/3", "1/3", 0.4983], ["S", "3d", 0.09, 0.2327, 0.2322], ["S", "3d", 0.1012, 0.5837, 0.5151], ["S", "3d", 0.2377, 0.1519, 0.7735], ["S", "3d", 0.5241, 0.1012, 0.0199]], "relaxed_in": "r²SCAN", "starting_structure": "a guess, made by putting other elements into another crystal's structure, with its cell estimated from like compounds, by learned potentials and a fit to DFT's volumes"}, "ground_state": {"method": "r²SCAN", "program": "dft", "energy_above_hull_meV_per_atom": 0}, "notes_on_the_results": {"notes": ["By their coarse meshes of k-points, the list's energies can be several meV off.", "The pairs that S bridges at over 140° are Am–S–Mn at 5.24 Å (142°) and 5.69 Å (143°); and Am–S–Am at 5.45 to 5.90 Å (141 to 159°).", "This is the lowest state found from 12 collinear starts. The list's distances and energies, per Mn or Am atom, are from rougher runs with fewer k-points, on the structure relaxed from parallel spins. With the full k-points, and relaxed only where that promised a gain, the best other state lies 10.7 meV per Mn or Am atom higher. The list leaves out further states, from +24 up.", "It is a half-metal, with its gap in the minority spin. r²SCAN puts the filled 5f levels of americium too high and the empty ones too low, which can close a gap, and then makes its magnetic order and spin polarisation unreliable.", "Spin–orbit coupling takes the ground state's density of states at the Fermi level from 0.59 to 0.84 per eV per atom. So large a change may come from a sharp peak, and is then unreliable."]}}